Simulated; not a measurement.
{"formula": "MgV2O6", "space_group": "C2/m", "property": "effective masses", "method": {"name": "r²SCAN without spin–orbit coupling or phonons, as the bare bands' conductivity masses, averaged over each edge's carriers at 300 K", "program": "The DFT code and BoltzTraP2 26.3.1"}, "notes": ["A carrier's mass is the harmonic mean over directions.", "The distance to the next band is the least at one k-point, among the states within 0.1 eV of the edge.", "Coordinates of k are in the reciprocal axes of the conventional cell.", "The remaining notes are on the crystal's structure and ground state.", "A crystal with this formula and space group has been made, but this one began from another, predicted structure, and needn't have the same arrangement of atoms.", "In our tests on thirteen oxides of pentavalent V, the gap in r²SCAN was from 13% narrower than the measured one to 30% wider, and more often wider."], "caution": "Some of these results are doubtful; see the notes after them.", "values": {"electron_mass_mₑ": 3.3, "electron_masses_by_direction_mₑ": {"along b": 1.7, "at 18° from [101]": 4.3, "along [10−1]": 9.7}, "electron_density_of_states_mass_mₑ": 7.3, "effective_density_of_conduction_states_at_300_K_per_cm3": 5e+20, "conduction_bottom_at": "zone-boundary point k = (0.5, 0.5, 0)", "distance_to_the_next_conduction_band_eV": 0.0, "hole_mass_mₑ": 4.9, "hole_masses_by_direction_mₑ": {"along b": 3.7, "at 15° from the normal to the ab plane": 4.6, "at 15° from a": 7.7}, "hole_density_of_states_mass_mₑ": 4.6, "effective_density_of_valence_states_at_300_K_per_cm3": 2.5e+20, "valence_top_at": "zone-boundary point k = (0, 0, 0.5)", "distance_to_the_next_valence_band_eV": 0.33}, "structure": {"cell": {"a": 9.733, "b": 3.46, "c": 6.996, "beta": 98.61}, "sites": [["Mg", "2a", 0, 0, 0], ["V", "4i", 0.2523, 0, 0.6903], ["O", "4i", 0.1035, 0, 0.7694], ["O", "4i", 0.2217, 0, 0.392], ["O", "4i", 0.3791, 0, 0.8815]], "relaxed_in": "r²SCAN", "starting_structure": "a calculated one from the Alexandria database"}, "ground_state": {"method": "r²SCAN", "program": "dft", "energy_above_hull_meV_per_atom": 19, "magnetic_order": "none"}, "notes_on_the_results": {"notes": ["The remaining notes are on the crystal's structure and ground state.", "The crystal lies 19 meV per atom above another structure of this formula, one built by analogy with a form of NiV₂O₆, in space group C2/c.", "Another structure of this formula, a measured one (COD 1522587) in space group C2/m too but 13% smaller in volume, lies 6 meV per atom below the crystal."], "on_the_method": {"known_error": "We have no test on bands as narrow as its electrons' and holes', whose masses depend strongly on the functional, and whose real carriers often hop as small polarons."}}, "run_times": {"this_property": ["r²SCAN single point with band energies, 2 runs (9 atoms, 80 k-points): 10 s (bands at 114 k-points) and 15 s (bands at 134 k-points) on 4 vCPUs (AMD EPYC).", "r²SCAN single point with band energies, 3 runs (9 atoms, 80 k-points): from 7 s (bands at 293 k-points) to 7 s (bands at 320 k-points) on 16 vCPUs (AMD EPYC), summing to 21 s.", "BoltzTraP2, band interpolation and Boltzmann transport (9 atoms, 5 bands, 501 irreducible k-points): 12 s on 4 vCPUs (AMD EPYC).", "Together these used 8.1 vCPU-minutes."]}}